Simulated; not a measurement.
{"formula": "Fe", "space_group": "Im-3m", "property": "the elastic constants, and the bulk, shear and Young's moduli, in a hybrid", "method": {"name": "small strains in a hybrid, starting from the crystal as relaxed in PBE0", "program": "dft", "run_in": "PBE0", "in_general": "The crystal is strained slightly along each independent direction, in the hybrid that relaxed it and its own magnetic order. Each cell's atoms are relaxed on a coarse k-mesh, and r²SCAN's change of stress on a fine one corrects for that, except in a magnetic or correlated insulator, or where a strain nearly closes r²SCAN's gap. The moduli are Hill's means at 0 K. The DFT code relaxes the crystal and each strained cell's atoms, and gives the stresses. Our own scripts combine them and fit the constants."}, "caution": "Some of these results are doubtful; see the notes after them.", "structure": {"cell": {"a": 2.909}, "sites": [["Fe", "2a", 0, 0, 0]], "relaxed_in": "PBE0", "starting_structure": "a measured one from the Crystallography Open Database"}, "values": {"bulk_modulus_in_GPa": null, "shear_modulus_in_GPa": null, "Young's_modulus_in_GPa": null}, "notes_on_the_results": {"notes": ["There are no reliable elastic constants in PBE0. A strained cell lies 3.0 meV per atom higher than it would if its stress were linear in the strain, so the stresses give no reliable elastic constants. That can happen where a strain lets an open shell's orbitals or spins settle into another state, or where the crystal is near an instability.", "A linear fit to the stresses all the same gives, in GPa, C₁₁ = 170, C₁₂ = 156, C₄₄ = −10.4 (atoms relaxed under strains of about 2%). By those the crystal would be mechanically unstable. These numbers may be far off, and don't count as results."]}, "run_times": {"this_calculation": ["r²SCAN relaxation in a fixed cell for the elastic constants (1 atom, 32×32×32 k-mesh, spin-polarised, 1 step): 25 s on 4 vCPUs (Intel Xeon).", "r²SCAN relaxation in a fixed cell for the elastic constants, 2 runs (1 atom, 32×32×32 k-mesh, spin-polarised, 1 step): 17 to 19 s each on 16 vCPUs (AMD EPYC).", "PBE0 relaxation in a fixed cell for the elastic constants, 3 runs (1 atom, 16×16×16 k-mesh, spin-polarised, 1 step): 44 s to 2.7 min each on 16 vCPUs (AMD EPYC), summing to 6.0 min.", "r²SCAN single point for the elastic constants, 8 runs (1 atom, spin-polarised): from 2 s (16×16×16 k-mesh) to 1.7 min (32×32×32 k-mesh) on 4 vCPUs, summing to 3.2 min.", "PBE0 single point for the elastic constants, 2 runs (1 atom, 18×18×18 k-mesh, spin-polarised): 4.9 to 9.1 min each on 16 vCPUs.", "Together these used 5.7 vCPU-hours."]}}